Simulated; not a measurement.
{"property": "capture of carriers at a defect's level", "host": "4H-SiC", "formula": "SiC", "space_group": "P6_3mc", "defect": "Ge on a site of Si next to an interstitial N", "symbol": "Ge_Si–N_i", "level": "(+2/+1)", "lies_on": "the hexagonal site of Si", "method": "Every value is calculated by DFT, and not measured, in our plane-wave PAW DFT code. Each is under its method's name: the screened hybrid HSE06; DD-r²SCAN, which is r²SCAN with a share of 1/ε∞ = 0.151 of unscreened exact exchange; the middle-range hybrid HISS; or plain r²SCAN, whose gap is too narrow. The cell has 160 sites, on r²SCAN's lattice, with a shifted 2×2×2 k-mesh and smooth cutoffs centred on 480 eV (HSE06 and HISS) and 510 eV (DD-r²SCAN and r²SCAN). Each charge's start came from a search of many sites, shapes and spins in r²SCAN and HSE06, on an earlier build. HSE06 relaxed those starts. To find two states that a downhill path joins, one charge's structure is then given the other charge and relaxed. Each method relaxed both states at those spins, and followed each along the line through the minima, with closed shells kept unpolarised. Lower electronic states were searched for at both minima's structures, and not at the other points. The points take a looser SCF tolerance than the default, which moved a test's energy by under 0.2 meV. Where the carrier leaves its orbital on the defect, the difference of the two curves is extended as a straight line. Levels have Kumagai and Oba's correction (Phys. Rev. B 89, 195205), and count from that method's own band edges. The ions beyond the cell are added, as a second vibration that a point charge displaces, to the relaxation energies, Huang–Rhys factors, light, barriers and cross-sections. Cross-sections follow Alkauskas, Yan and Van de Walle (Phys. Rev. B 90, 075202), on each method's anharmonic curves. All take HSE06's electron–phonon coupling with the bands within 26 meV of the edge, uncorrected for the cell's charge, and a point charge's Sommerfeld factor at HSE06's harmonic mean mass. That analysis is by our own code. There is no spin–orbit coupling, dispersion term, vibrational entropy or narrowing of the gap by vibrations.", "lab_check": {"result": "This kind missed most of the marks that were set before it was compared with measurements. Only its levels passed. The figures are HSE06's, mostly for Si, Ge and GaN, and no gate oxide or silicon nitride was checked.", "levels": "Passed in HSE06 and DD-r²SCAN, and missed in the other two. 55 of 57 were found, and missed by 0.13 eV on average (10% of the gap), and by up to 0.67. DD-r²SCAN's missed by 0.13, HISS's by 0.18 and r²SCAN's by 0.28. Differences within a host missed by 0.14 eV, which is 90% of their mean size, though those over 0.2 eV had the right sign in 93% of pairs. The only three in oxides (Ga₂O₃ and ZnO) were all about 0.4 eV too shallow (34 to 71% of their depth). HSE06's gaps of GaN and AlN are 8% too narrow, and the other hybrids' 5 to 16% too wide. Oxides' gaps may be further off.", "relaxation_energies": "Missed. 20 were too large by 0.17 eV on average (53% of the measured mean), as an offset and not a factor, and the other hybrids' were larger still. In GaN about 0.07 eV of that comes from how the measured ones are defined. Changes within a host were good to 28%, and those over 0.1 eV had the right sign in 96% of pairs. Ten phonon energies were 37% too low, largely as they leave out the ions beyond the cell.", "light": "Missed. All 16 energies were too low, by 0.45 eV on average (17%; DD-r²SCAN's missed by 12% and HISS's by 11%) and by up to 1.3 in ZnO, though changes over 0.2 eV within a host all had the right sign. Ten widths in GaN were within 11% on average, but their order was unreliable.", "cross_sections": "Missed badly. 30 of 44 got a value. The 16 that release under three times their relaxation energy were off by a median factor of 10, and by up to 10⁵. The other 14 were off by a median factor of about 6,000, and by up to 10¹⁰ or more, nearly all too low, as were all 7 at attractive centres.", "barriers": "Missed. The cross-sections' own had a value for only 11, which missed by 0.02 eV on average, or as much as their size. Of the 16 classical barriers on the curves, 8 were under 0.1 eV, and the rest were 0.12 to 2.3 eV. So a high barrier or a small cross-section here doesn't show that the real capture is slow."}, "known_error": "A random sample, of 69 levels of 25 defects, was repeated in HSE06 in a cell about twice as large, at one k-point. In gaps over 2 eV the levels moved by 0.3% of the gap on average, the relaxation energies by 1.5% of their mean and the barriers by 5% of theirs. In narrower gaps those were 1.3%, 7% and 27%, the last mostly in a few cases. Cross-sections typically moved under twofold, but at worst by over 10⁵ (in Ge). By the later, fuller set of those repeats, about one in nine distances between the minima, and one in seven Huang–Rhys factors, moved by 10% or more. Searching 26 crossings in all coordinates changed their barriers by about 20% of their mean, and lowered 5 by over 0.1 eV. In a small cell, VASP's HSE06 repeated 172 sums of the two relaxation energies to 0.3% of their mean in the wider gaps, and to 0.5% in the narrower. In one more it ended in another electronic state, and was 55% higher. A barrier that rests on an extended curve is rough. Searching 61 defects again, with three times the random moves, found a lower state at 7 of their 183 stable charges (4%).", "definitions": "Q is the mass-weighted distance along the straight line from the higher charge's minimum (x = 0) to the lower's (x = 1). A charge's relaxation energy is its energy at the other's structure above its own minimum. Its phonon energy is from the cell's curvature along Q about that minimum, and its Huang–Rhys factor counts the phonons in its relaxation. A barrier on the curves is the least classical energy at which the two states meet, with the carrier at its band's edge. Tunnelling or a crossing off the line can make a real activation energy far lower, and a repulsive centre's field adds to it. Marcus's is (released − λ)²/4λ, for the mean relaxation energy λ, where the two are within twofold. A capture is inverted if it releases more than the final charge's relaxation energy. Light's energies are vertical ones, between the level and that band's edge. They're given where they lie in the gap and both charges keep the carrier on the defect, and don't show that it glows. A width is at half height, for a Gaussian. It takes one vibration along the line for all those in the cell, and so is narrower than they would give wherever soft and stiff ones both take part. A cross-section is for direct capture by many phonons alone, into one final structure, and is the coefficient over √(3kT/m), with the density-of-states mass. It leaves out capture through excited or hydrogen-like states, other vibrations, Auger capture and light, so a real one can be far larger. The carrier is taken to be in its band, though many oxides trap holes by themselves. A host's atom between the sites, with an empty site beside it, has sometimes just swung aside by about 1 Å, with its bonds whole. A small v is a vacancy.", "notes_with_values_in_HSE06_unless_they_name_another_method": ["Some of these results are doubtful; see the notes after them."], "band_gap_eV": {"HSE06": 3.14, "DD-r²SCAN": 3.5, "HISS": 3.68, "r²SCAN": 2.61}, "level_above_valence_band_eV": {"HSE06": 0.35, "DD-r²SCAN": 0.5, "HISS": 0.51, "r²SCAN": 0.08}, "distance_between_the_minima_u½Å": {"HSE06": 1.03, "DD-r²SCAN": 0.97, "HISS": 1.0, "r²SCAN": 0.94}, "longest_move_of_an_atom_Å": {"HSE06": 0.12, "DD-r²SCAN": 0.1, "HISS": 0.09, "r²SCAN": 0.12}, "part_of_each_relaxation_energy_from_ions_beyond_the_cell_eV": 0.09, "states": [{"charge": 2, "net_spin_μB": 1, "structure_in_HSE06": "One Ge lies 0.30 Å from a 4-fold site of Si, with 4 C at 1.91 to 1.97 Å. One N lies 0.69 Å from a 4-fold site of C, with 1 C at 1.25 Å and 2 Si at 1.84 Å. Those two atoms are 2.66 Å apart. Of the host's other atoms, these have drawn apart: Si–C from 1.89 to 2.57 Å and C–Si from 1.89 to 2.57 Å.", "relaxation_energy_eV": {"HSE06": 0.49, "DD-r²SCAN": 0.48, "HISS": 0.55, "r²SCAN": 0.4}, "phonon_energy_meV": {"HSE06": 56, "DD-r²SCAN": 59, "HISS": 62, "r²SCAN": 55}, "Huang_Rhys_factor": {"HSE06": 7.9, "DD-r²SCAN": 7.4, "HISS": 8.2, "r²SCAN": 6.5}}, {"charge": 1, "net_spin_μB": 0, "structure_in_HSE06": "One Ge lies on a 4-fold site of Si, with 4 C at 1.91 to 1.95 Å. One N lies 0.73 Å from a 4-fold site of C, with 1 C at 1.31 Å and 2 Si at 1.76 Å. Those two atoms are 2.60 Å apart. Of the host's other atoms, these have drawn apart: Si–C from 1.89 to 2.52 Å and C–Si from 1.89 to 2.52 Å.", "relaxation_energy_eV": {"HSE06": 0.52, "DD-r²SCAN": 0.52, "HISS": 0.6, "r²SCAN": 0.44}, "phonon_energy_meV": {"HSE06": 60, "DD-r²SCAN": 63, "HISS": 67, "r²SCAN": 58}, "Huang_Rhys_factor": {"HSE06": 8.0, "DD-r²SCAN": 7.6, "HISS": 8.4, "r²SCAN": 6.7}}], "electron_capture": {"reaction": "Ge_Si–N_i(+2) + e⁻ → Ge_Si–N_i(+1)", "centre": "attractive", "energy_released_eV": {"HSE06": 2.79, "DD-r²SCAN": 3.0, "HISS": 3.17, "r²SCAN": 2.53}, "barrier_on_the_curves_eV": {"HSE06": "over 2.5", "DD-r²SCAN": "over 2.5", "HISS": "over 2.5", "r²SCAN": "over 2.5"}, "Marcus's_barrier_eV": {"HSE06": "over 2.5", "DD-r²SCAN": "over 2.5", "HISS": "over 2.5", "r²SCAN": "over 2.5"}, "emitted_light_eV": {"HSE06": 2.27, "DD-r²SCAN": 2.48, "HISS": 2.57, "r²SCAN": 2.09}, "its_width_at_0_K_eV": {"HSE06": 0.44, "DD-r²SCAN": 0.45, "HISS": 0.49, "r²SCAN": 0.41}, "absorbed_light_that_frees_the_carrier_eV": {"DD-r²SCAN": 3.48}, "doubts_on_the_cross_section": "In HSE06 the capture releases over three times its relaxation energy, where one vibration gives far too little, and other routes usually take over. An attractive centre often captures much faster through its hydrogen-like states.", "direct_multiphonon_cross_section_at_300_K_cm²": {"HSE06": "under 1e-24", "DD-r²SCAN": "under 1e-24", "HISS": "under 1e-24", "r²SCAN": "under 1e-24"}, "in_HSE06": {"coupling_eV_per_u½Å": 0.033, "coupling_taken_at": "Ge_Si–N_i(+1)", "Sommerfeld_factor_at_300_K": 19.0}}, "hole_capture": {"reaction": "Ge_Si–N_i(+1) + h⁺ → Ge_Si–N_i(+2)", "centre": "repulsive", "energy_released_eV": {"HSE06": 0.35, "DD-r²SCAN": 0.5, "HISS": 0.51, "r²SCAN": 0.08}, "barrier_on_the_curves_eV": {"HSE06": 0.01, "DD-r²SCAN": 0.0, "HISS": 0.0, "r²SCAN": 0.07}, "Marcus's_barrier_eV": {"HSE06": 0.01, "DD-r²SCAN": 0.0, "HISS": 0.0, "r²SCAN": 0.07}, "absorbed_light_that_frees_the_carrier_eV": {"HSE06": 0.87, "DD-r²SCAN": 1.02, "HISS": 1.11, "r²SCAN": 0.51}, "direct_multiphonon_cross_section_at_300_K_cm²": {"HSE06": 1.2e-19, "DD-r²SCAN": 1.7e-19, "HISS": 1.6e-19, "r²SCAN": 1.1e-20}, "its_range_among_the_hybrids_in_decades": 0.2, "in_HSE06": {"coupling_eV_per_u½Å": 0.0042, "coupling_taken_at": "Ge_Si–N_i(+2)", "Sommerfeld_factor_at_300_K": 0.0028, "coefficient_at_300_K_cm³_per_s": 1.1e-12, "cross_section_cm²": {"150 K": 2.3e-20, "450 K": 2.5e-19}, "its_activation_energy_near_300_K_eV": 0.05}}, "agreement_between_methods": {"the_level_lies": {"in the gap's lower half": "HSE06, DD-r²SCAN, HISS and r²SCAN"}, "the_lower_barrier_on_the_curves_is": {"the hole's": "HSE06, DD-r²SCAN, HISS and r²SCAN"}, "the_electron's_capture_is": {"inverted": "HSE06, DD-r²SCAN, HISS and r²SCAN"}, "the_hole's_capture_is": {"not inverted": "HSE06, HISS and r²SCAN", "inverted": "DD-r²SCAN"}, "range_of_λ_among_the_hybrids_as_percent_of_its_mean": 14}, "atoms_in_HSE06": {"orbital_that_takes_the_carrier": "By Löwdin's projections at x = 0.5 and one k-point, which can make like atoms differ, it has 44% on N1 (mostly p), 14% on C1 (mostly p) and 7% on Ge1 (mostly p), and 5% on the half of the atoms that is furthest from the defect.", "bonds_and_near_distances_that_change_most_Å_from_+2_to_+1": ["Si2–N1 1.843 → 1.764", "Si1–N1 1.843 → 1.764", "C1–Ge1 1.975 → 1.909", "C1–N1 1.254 → 1.311", "Si3–C1 1.876 → 1.830", "Si4–C5 1.877 → 1.906"], "columns": "atom | place at x = 0, in Å from the defect's middle | move to x = 1, in Å | moments at x = 0 and 1, in μB | Bader charges likewise", "nearest_atoms": ["Ge1 | 1.15 0.66 0.14 | -0.01 0.00 -0.04 | 0.08 0.00 | 1.58 1.58", "N1 | -1.15 -0.66 -0.14 | 0.04 0.02 0.12 | 0.39 0.00 | -1.77 -1.99", "C1 | -0.30 -0.17 -0.92 | 0.03 0.01 0.01 | 0.15 0.00 | -0.01 -0.32", "Si1 | -2.46 0.58 0.24 | 0.04 -0.06 0.00 | 0.02 0.00 | 2.90 2.93", "Si2 | -0.73 -2.42 0.24 | -0.03 0.07 0.00 | 0.02 0.00 | 2.90 2.93", "C2 | 2.55 -0.42 -0.57 | 0.03 0.00 0.00 | 0.03 0.00 | -2.49 -2.53", "C3 | 0.92 2.42 -0.57 | 0.02 0.03 0.00 | 0.03 0.00 | -2.49 -2.53", "C4 | 0.88 0.51 2.05 | 0.00 0.00 -0.02 | 0.00 0.00 | -2.49 -2.50", "Si3 | -0.60 -0.34 -2.77 | 0.00 0.00 0.07 | 0.06 0.00 | 2.88 2.89", "Si4 | -0.67 -0.39 2.64 | -0.01 -0.01 -0.05 | 0.01 0.00 | 2.86 2.85", "C5 | -0.66 -0.38 4.51 | 0.00 0.00 -0.02 | 0.00 0.00 | -2.85 -2.84"]}, "curves_in_HSE06": {"columns": "x | Q in u½Å | the cell's energy in eV above its own minimum, of Ge_Si–N_i(+2) | of Ge_Si–N_i(+1). Brackets mark a point that the curve leaves out, as one charge's electrons are changing their state there or before it, and a dash one that wasn't obtained.", "points": ["-2.64 | -2.72 | 2.578 | 4.716", "-1.90 | -1.96 | 1.387 | 3.188", "-1.23 | -1.27 | 0.593 | 1.979", "-0.59 | -0.61 | 0.138 | 1.050", "0.00 | 0.00 | 0.000 | 0.431", "0.25 | 0.26 | 0.025 | 0.246", "0.50 | 0.52 | 0.101 | 0.110", "0.75 | 0.77 | 0.228 | 0.028", "1.00 | 1.03 | 0.404 | 0.000", "1.56 | 1.61 | 0.974 | 0.144", "2.14 | 2.21 | (1.539) | 0.604", "2.73 | 2.81 | – | 1.400", "3.35 | 3.46 | – | 2.597"]}, "host_crystal": {"primitive_cell_Å": ["3.0779 0.0000 0.0000", "-1.5390 2.6655 0.0000", "0.0000 0.0000 10.0772"], "supercell_matrix": [[0, 4, 0], [2, -1, -1], [-5, -2, 0]], "nearest_image_Å": 12.3, "means_over_directions_in_r²SCAN": {"optical_permittivity": 6.64, "static_permittivity": 10.0, "mean_longitudinal_optical_phonon_meV": 121}, "masses_of_one_band_and_valley_in_HSE06": {"electron": {"density_of_states": 0.35, "harmonic_mean": 0.34}, "hole": {"density_of_states": 1.6, "harmonic_mean": 0.68}}}, "notes_on_the_results": {"notes_with_values_in_HSE06_unless_they_name_another_method": ["The search for starts, in HSE06 or r²SCAN, met a state a little under its own lowest Ge_Si–N_i(+2), at this charge or another, in which the host had rearranged further or another defect had formed. That state wasn't taken as a start.", "This Ge_Si–N_i(+1) lies 0.13 eV above the lowest that was found at that charge, which lies on the quasi-cubic site of Si. The level between the two charges' lowest states, which needs a change of site, is at 0.22 eV from the valence band's edge.", "In the search for starts this pair at +2 and +1 lay above its separated parts at every Fermi level, so there it isn't bound, and would last only while they can't move."]}, "run_times": ["HSE06 relaxation and search for lower electronic states in our DFT code, 4 runs (161 atoms): 33 to 46 s each on one H100.", "HSE06 in our DFT code: both charges' relaxations, the points of both curves, and the searches for lower electronic states (161 atoms): 294 s on one H100.", "HSE06 relaxation of the perfect supercell, and band edges in the primitive cell, in our DFT code (160 atoms): 14 s on one H200.", "HSE06 electron–phonon couplings with the band edges in our DFT code (161 atoms): 134 s on one H100.", "DD-r²SCAN in our DFT code: both charges' relaxations, the points of both curves, and the searches for lower electronic states (161 atoms): 406 s on one H100.", "DD-r²SCAN relaxation of the perfect supercell, and band edges in the primitive cell, in our DFT code (160 atoms): 15 s on one H200.", "HISS in our DFT code: both charges' relaxations, the points of both curves, and the searches for lower electronic states (161 atoms): 423 s on one H100.", "HISS relaxation of the perfect supercell, and band edges in the primitive cell, in our DFT code (160 atoms): 38 s on one H200.", "r²SCAN in our DFT code: both charges' relaxations, the points of both curves, and the searches for lower electronic states (161 atoms): 1,803 s on 32 vCPUs (AMD EPYC 9755).", "r²SCAN relaxation of the perfect supercell, and band edges in the primitive cell, in our DFT code (160 atoms): 17 s on 32 vCPUs (AMD EPYC)."]}